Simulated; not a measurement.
{"formula": "BaNd2O4", "space_group": "Pnma", "property": "refractive index and optical absorption", "method": {"name": "r²SCAN by independent particles, moved to HSE06's gap, without excitons, local fields, phonons or spin–orbit coupling", "program": "our DFT code"}, "notes": ["The 4f electrons of Nd are held in the core, so every transition from or to them is missing, and the real crystal can absorb light below these onsets.", "The remaining notes are on the crystal's structure and ground state.", "Nd is calculated as trivalent, with its 4f electrons held in the core, so their moment and levels are left out. Its PAW file is pslibrary's, regenerated with an added f projector that was set by agreement with VASP.", "The gap in r²SCAN is usually too narrow, but the 4f levels that are left out, above all Pr's and Tb's, can really lie inside a wide gap, and make the real one narrower still."], "caution": "The crystal's structure or ground state is in some doubt; see the notes after the results.", "values": {"refractive_index_at_long_wavelengths": 1.99, "electronic_permittivity": 3.96, "refractive_index_at_589_nm": 2.03, "refractive_index_at_589_nm_by_polarisation": {"along a": 2.01, "along b": 2.05, "along c": 2.03}, "birefringence_at_long_wavelengths": 0.033, "birefringence_at_589_nm": 0.036, "abbe_number": 36, "onset_of_direct_absorption_at_1_per_μm_eV": 5.0, "onset_above_band_gap_eV": 0.45, "onset_of_direct_absorption_at_10_per_μm_eV": 5.78, "direct_absorption_at_589_nm_per_μm": 0, "efficiency_of_an_ideal_solar_cell_0.5_μm_thick_by_direct_absorption_percent": 0.0}, "structure": {"cell": {"a": 10.631, "b": 3.617, "c": 12.523}, "sites": [["Ba", "4c", 0.2495, 0.25, 0.1473], ["Nd", "4c", 0.075, 0.25, 0.8874], ["Nd", "4c", 0.0811, 0.25, 0.389], ["O", "4c", 0.0705, 0.25, 0.5771], ["O", "4c", 0.2873, 0.25, 0.8284], ["O", "4c", 0.376, 0.25, 0.5179], ["O", "4c", 0.4869, 0.25, 0.2828]], "relaxed_in": "r²SCAN", "starting_structure": "a calculated one from the Materials Project"}, "ground_state": {"method": "r²SCAN", "program": "our DFT code", "energy_above_hull_meV_per_atom": 0, "magnetic_order_without_4f_moments": "none"}, "notes_on_the_results": {"notes": ["Every transition is moved up by 0.95 eV, which makes the least direct gap 4.54 eV, as in HSE06. That is also its band gap.", "The transition across r²SCAN's least direct gap, at Γ, is forbidden or nearly so: its Kane energy 2|p|²/m is under 0.01 eV. The first transition at that point whose mean Kane energy is 1 eV or more lies 1.14 eV higher.", "Direct absorption that is under 1 per μm, but can still matter in a thick piece, begins at the least direct gap of 4.54 eV.", "Some polarisation reaches 1 per μm at 4.95 eV, and at 5.18 eV all of them do, a spread of 0.23 eV. By axis, it is first reached at 5.18 eV along a, 4.96 eV along b and 4.95 eV along c.", "Up to 12 eV, the mean ε₂, smoothed, has a peak of 5.6 at 9.3 eV.", "The onsets share the error of HSE06's gap. In our tests on crystals other than halides to which it gave 4 to 6 eV, HSE06 missed 14 measured band gaps by 0.4 eV on average, nearly always too narrow, and 28 edges of absorption by as much, either way.", "The remaining notes are on the crystal's structure and ground state.", "Learned potentials relaxed some other structures of this formula and put them higher, and DFT didn't calculate them, so one may still be lower."], "on_the_method": {"known_error": "We have no test with 4f electrons held in the core, and in our tests on 54 other crystals with direct gaps over 1.2 eV, it missed the refractive index measured below the gap by 3% on average."}}, "run_times": {"this_property": ["Our DFT code, HSE06 single point with band energies (28 atoms, 12 k-points, bands at 5 k-points): 5.8 min on 16 vCPUs (AMD EPYC).", "Our DFT code, r²SCAN single point with independent-particle optics, 2 runs (28 atoms, 40 k-points): 67 s (1 k-point for the optics, 113 empty bands) and 14 min (157 empty bands) on 4 vCPUs (AMD EPYC).", "Together these used 2.5 vCPU-hours."]}}